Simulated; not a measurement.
{"formula": "Cs2Au2PaTe4", "space_group": "C2/m", "property": "relaxed structure and formation energy", "method": {"name": "r²SCAN+rVV10", "program": "dft", "known_error": "On compounds of Pa to Cm in our tests, with or without rVV10, it missed over 50 measured formation enthalpies by 0.07 to 0.08 eV per atom and 147 volumes by 2.2% on average. Its competing phases and elements may have used any of our builds. Put on one zero, their energies agreed within 0.13 meV per atom in nine of ten, but about one magnetic run in fifty ended in another state."}, "notes": ["A learned potential took the relaxation's first steps, and DFT finished it. No distortion of lower symmetry was looked for, except any that an order of spins or orbitals brings, so the crystal may be unstable against one.", "The values with spin–orbit coupling rest on a further run, with no atom moved and the spins started along c. All the others leave it out. With Pa to Cm we haven't tested the coupling's effect on the formation energy against measurement, and it can differ much between functionals and between programs.", "The hull is built from a list of measured and predicted phases of these elements, in the same method. Most of those were relaxed by a learned potential and then loosely by DFT, which in a few left the potential's cell as it was.", "In our tests the cohesive energies of 22 transition metals missed by 0.4 eV per atom on average, and a compound carries its elements' errors in proportion.", "In our tests the cohesive energies of Th to Cm missed by up to 1 eV per atom.", "A label such as Te1 counts that element's sites, in the structure's order.", "The formation energy is relative to bcc Cs, fcc Au, tetragonal Pa and trigonal Te.", "Our list of phases has no other structure of this formula, so none was compared.", "Few compounds of Pa have been made, so a missing competing phase is likelier than usual.", "A partly filled 5f shell has several states in r²SCAN, and a calculation can end in one that is up to 0.1 eV per atom above the lowest, with another gap and another ranking of the magnetic orders.", "The moments on protactinium are the spins alone, without the orbital moment, which opposes the spin and is usually as large or larger. The real moments on protactinium, and their order, may be quite different, or they may vanish.", "Protactinium has no stable isotope, so this crystal is radioactive.", "Its gap is called direct or indirect in the zone of the magnetic cell, which is twice as large as the crystal's primitive cell and folds its bands.", "With moments on an open 5f shell, the gap in r²SCAN+rVV10 was typically one to two thirds of HSE06's in our tests, both without spin–orbit coupling, which may narrow them.", "With spin–orbit coupling a gap in r²SCAN+rVV10 is usually too narrow, so it needn't be nearer the real one than the gap without.", "r²SCAN+rVV10 can choose the wrong magnetic order, or give one to a crystal that really has none."], "caution": "Some of these results are doubtful; see the notes after them.", "values": {"formation_energy_eV_per_atom": -0.911, "energy_above_hull_meV_per_atom": 18, "cohesive_energy_eV_per_atom": 3.81, "band_gap_eV": 0.76, "gap_is_direct": false, "least_direct_gap_eV": 0.79, "density_g_per_cm3": 7.0, "volume_Å3_per_atom": 36.94, "magnetic_order": "antiferromagnetic", "kind_of_order_is_decided_in_this_method": true, "net_moment_μB_per_formula_unit": 0.0, "formation_energy_with_spin_orbit_eV_per_atom": -0.903, "band_gap_with_spin_orbit_eV": 0.62, "dimensions_of_bonding": 3, "is_polar": false, "nearest_neighbours_Å": {"Au–Te": 2.68, "Pa–Te": 3.14, "Cs–Te": 3.83}, "neighbours": {"Cs": "8 Te at 3.83 to 4.24 Å and 3 Au (2 at 3.97 and 1 at 3.98 Å)", "Au": "4 Te (2 at 2.68, 1 at 2.72 and 1 at 3.59 Å) and 2 Pa at 3.29 Å [AuTe₃ trigonal plane]", "Pa": "6 Te (4 at 3.14 and 2 at 3.21 Å) and 4 Au at 3.29 Å [PaTe₆ octahedron, angles 85 to 95°]", "Te1": "2 Au at 2.68 Å (118° apart), 1 Pa at 3.21 Å and 4 Cs (2 at 3.83, 1 at 4.13 and 1 at 4.24 Å)", "Te2": "2 Au at 2.72 and 3.59 Å, 2 Pa at 3.14 Å and 4 Cs (2 at 3.94 and 2 at 4.02 Å)"}, "lowest_mixture_of_other_formulas": [{"formula": "CsAuPaTe3", "space_group": "Cmcm", "share_of_atoms": 0.667, "formation_energy_eV_per_atom": -0.997, "structure_is_by_analogy": true}, {"formula": "CsAuTe", "space_group": "Pmma", "share_of_atoms": 0.333, "formation_energy_eV_per_atom": -0.791, "structure_is_from": "the Materials Project"}], "energy_above_that_mixture_meV_per_atom": 18}, "structure": {"cell": {"a": 18.987, "b": 4.603, "c": 8.26, "beta": 112.92}, "sites": [["Cs", "4i", 0.1461, 0, 0.6176], ["Au", "4i", 0.3734, 0, 0.7896], ["Pa", "2a", 0, 0, 0], ["Te", "4i", 0.1832, 0, 0.144], ["Te", "4i", 0.4912, 0, 0.2506]], "relaxed_in": "r²SCAN+rVV10", "before_relaxation": {"source": "a calculated one from the Alexandria database", "space_group": "C2/m", "cell": {"a": 19.685, "b": 4.643, "c": 8.46, "beta": 114.25}, "sites": [["Cs", "4i", 0.1473, 0, 0.6265], ["Au", "4i", 0.3768, 0, 0.7929], ["Pa", "2a", 0, 0, 0], ["Te", "4i", 0.1786, 0, 0.1441], ["Te", "4i", 0.4918, 0, 0.2461]]}}, "notes_on_the_results": {"notes": ["Through its 4 Te, Au shares faces with 2 Pa, an edge with 1 Au, and corners with 2 Au (Au–Te–Au 118°). Through its 6 Te, Pa shares faces with 4 Au, and edges with 2 Pa. That count leaves out Cs.", "Spin–orbit coupling changes the gap by at most a third, and on average narrows the direct gaps by under a third of the least one, so the bands are taken not to be inverted by it. Its band edges weren't searched for again with spin–orbit coupling, so its gap with that may be too wide."]}, "run_times": {"relaxation_and_ground_state": ["The learned potential PET-MAD, first guess at the structure, which DFT may not use (9 atoms): 8 s on 4 vCPUs (AMD EPYC).", "r²SCAN+rVV10 single point, 4 runs (9 atoms, spin-polarised): from 43 s (48 k-points, light settings) to 2.5 min (36 k-points) on 4 vCPUs (Intel Xeon), summing to 5.1 min.", "r²SCAN+rVV10 single point, 4 runs (spin-polarised): from 38 s (18 atoms, 18 k-points, light settings) to 4.4 min (18 atoms, 24 k-points, light settings) on 16 vCPUs, summing to 8.0 min.", "r²SCAN+rVV10 relaxation, 3 runs (9 atoms, spin-polarised): from 96 s (128 k-points, 2 steps) to 10 min (60 k-points, 15 steps) on 16 vCPUs (Intel Xeon), summing to 14 min.", "r²SCAN+rVV10 single point (9 atoms, 36 k-points, light settings): 8 s on 4 vCPUs (Intel Xeon).", "r²SCAN+rVV10 single point, 2 runs (18 atoms, spin-polarised, light settings): 23 s (18 k-points) and 26 s (24 k-points) on 16 vCPUs (Intel Xeon).", "r²SCAN+rVV10 relaxation (18 atoms, 64 k-points, spin-polarised, 2 steps): 2.1 min on 16 vCPUs (Intel Xeon).", "r²SCAN+rVV10 single point with band energies, 3 runs (18 atoms, spin-polarised): from 77 s (3×3×3 k-mesh, bands at 14 k-points) to 3.6 min (64 k-points, bands at 142 k-points) on 16 vCPUs (Intel Xeon), summing to 6.6 min.", "r²SCAN+rVV10+SOC single point with band energies (18 atoms, 3×3×3 k-mesh, bands at 14 k-points): 1.9 min on 16 vCPUs (Intel Xeon).", "Together these used 9.3 vCPU-hours."]}}